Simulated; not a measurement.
{"formula": "Rb2TbScTe4", "space_group": "P2/m", "property": "self-trapping of a carrier as a small polaron", "of": {"carrier": "electron"}, "method": {"name": "r²SCAN+rVV10 supercell at one k-point, searched from several distortions in PBEsol, with the carrier's self-interaction avoided by taking its energy from an orbital of the distorted, neutral cell and its forces from a run with a twentieth of it", "program": "VASP 6.6.1, with our DFT code for the permittivities", "known_error": "In 34 cases in oxides and halides, of which only three were free holes, it agreed with measurement on whether a carrier traps itself."}, "notes": ["A starting distortion around a single atom was calculated for Sc and Tb, and for no other element. The 4f shell of Tb is frozen, so the electron can't go into it here. If it does in the real crystal, it is trapped more deeply.", "Only a few of the crystal's bonds and sites were distorted, so a trap elsewhere isn't ruled out.", "The values leave out spin–orbit coupling.", "The remaining notes are on the crystal's structure and ground state.", "Tb is calculated as trivalent, with its 4f electrons held in the core, so their moment and levels are left out. Its PAW file is pslibrary's, regenerated with an added f projector that was set by agreement with VASP.", "The ground state leaves out spin–orbit coupling, which may narrow its gap.", "The gap in r²SCAN+rVV10 is typically 20 to 30% too narrow, by our tests."], "structure": {"cell": {"a": 7.626, "b": 4.399, "c": 8.792, "beta": 106.77}, "sites": [["Rb", "1a", 0, 0, 0], ["Rb", "1e", 0.5, 0.5, 0], ["Tb", "1f", 0, 0.5, 0.5], ["Sc", "1g", 0.5, 0, 0.5], ["Te", "2m", 0.2438, 0, 0.6996], ["Te", "2n", 0.2789, 0.5, 0.3059]], "relaxed_in": "r²SCAN+rVV10", "starting_structure": "a calculated one from the Alexandria database"}, "values": {"trapping_energy_eV": 0.0}, "ground_state": {"method": "r²SCAN+rVV10", "program": "our DFT code", "energy_above_hull_meV_per_atom": 8, "magnetic_order_without_4f_moments": "none"}, "notes_on_the_results": {"notes": ["The supercell has 48 atoms, and its images lie 9.8 Å apart. In that cell, at one mean-value k-point, away from Γ, VASP relaxed two starting distortions with PBEsol, in which none bound the electron, and then the likeliest of them with r²SCAN+rVV10. In r²SCAN+rVV10, at that k-point, the undistorted cell's lowest empty orbital is 64% on Sc, 23% on Tb and 10% on Te, counting only what lies within spheres about the atoms, which would miss much of it if it is s-like.", "No self-trapped electron was found. From the likeliest starting structure it spread too far to count as localised in both functionals, even when the forces that it exerts on the atoms were artificially increased. So the trapping energy is given as 0. A large polaron, wider than the cell, isn't ruled out."]}, "run_times": {"this_property": ["Our DFT code, r²SCAN single point, 2 runs (8 atoms): 7 s (36 k-points) and 17 s (140 k-points) on 4 vCPUs (Intel Xeon).", "Our DFT code, r²SCAN single point with band energies (8 atoms, 36 k-points, bands at 96 k-points): 14 s on 16 vCPUs (Intel Xeon).", "Our DFT code, r²SCAN single point with band energies (8 atoms, 36 k-points, bands at 21 k-points): 12 s on 4 vCPUs (Intel Xeon).", "Our DFT code, r²SCAN DFPT Γ-point phonons, permittivity and Born charges with their ground state (8 atoms, 80 k-points, 384-point k-mesh for the field's response in a reduced basis, 672-point k-mesh for the sum of the electric susceptibility): 9.0 min on 16 vCPUs (Intel Xeon).", "pydefect, finite-size charge corrections: 3 s on 4 vCPUs (AMD EPYC)."]}}